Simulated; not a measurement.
{"formula": "Sr6Bi2Al12O27", "space_group": "R3", "property": "band gap", "method": {"name": "HSE06, without phonons or spin–orbit coupling, but for the values that name the coupling", "program": "dft", "known_error": "In our tests on 56 compounds of Tl, Pb or Bi, HSE06 without spin–orbit coupling missed the measured gap by 0.5 eV on average, and was usually too wide."}, "notes": ["The change that spin–orbit coupling makes to the gap is from HSE06 made self-consistent with it.", "HSE06's band edges weren't searched for again with the coupling, so its gap with that may really be narrower.", "In our tests on 16 gaps under 4 eV, HSE06 with the coupling was 0.2 eV narrower than measured on average, and it can be 1 eV narrower in an ionic crystal.", "Coordinates of k are in the reciprocal axes of the conventional cell."], "caution": "The crystal's structure or ground state is in some doubt; see the notes after the results.", "structure": {"cell": {"a": 17.777, "c": 7.138}, "sites": [["Sr", "9b", 0.0815, 0.5201, 0], ["Sr", "9b", 0.1923, 0.7762, 0.8184], ["Bi", "3a", 0, 0, 0.0124], ["Bi", "3a", 0, 0, 0.4345], ["Al", "9b", 0.0202, 0.2809, 0.9578], ["Al", "9b", 0.0721, 0.686, 0.1866], ["Al", "9b", 0.0775, 0.878, 0.7805], ["Al", "9b", 0.1959, 0.0772, 0.7059], ["O", "9b", 0.0138, 0.7322, 0.2828], ["O", "9b", 0.0287, 0.1475, 0.6342], ["O", "9b", 0.0554, 0.593, 0.3053], ["O", "9b", 0.062, 0.3841, 0.8606], ["O", "9b", 0.0765, 0.5147, 0.6252], ["O", "9b", 0.0912, 0.0027, 0.2268], ["O", "9b", 0.1303, 0.391, 0.5082], ["O", "9b", 0.1499, 0.1226, 0.8608], ["O", "9b", 0.1836, 0.7649, 0.1881]], "relaxed_in": "r²SCAN", "starting_structure": "a calculated one from the Materials Project"}, "values": {"band_gap_eV": 4.76, "gap_type": "direct", "valence_top_at": "zone-boundary point k = (0.5, 0.5, 0)", "conduction_bottom_at": "zone-boundary point k = (0.5, 0.5, 0)", "least_direct_gap_eV": 4.76, "band_gap_with_spin_orbit_eV": 4.21, "least_direct_gap_with_spin_orbit_eV": 4.21}, "ground_state": {"method": "r²SCAN", "program": "dft", "energy_above_hull_meV_per_atom": 0, "band_gap_eV": 4.02, "band_gap_with_spin_orbit_eV": 3.47, "magnetic_order": "none"}, "notes_on_the_results": {"notes": ["The remaining notes are on the crystal's structure and ground state.", "The ground state's band edges weren't searched for again with spin–orbit coupling, so its gap with that may be too wide."]}, "run_times": {"this_property": ["HSE06 single point with band energies (47 atoms, 3×3×3 k-mesh, bands at 3 k-points): 68 s on 32 vCPUs (AMD EPYC).", "HSE06 single point with band energies (47 atoms, 7 k-points, bands at 2 k-points): 52 s on 16 vCPUs (AMD EPYC).", "HSE06+SOC single point with band energies (47 atoms, 7 k-points, bands at 2 k-points): 5.2 min on 32 vCPUs (AMD EPYC).", "Together these used 3.6 vCPU-hours."]}}